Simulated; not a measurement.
{"formula": "LaIr2Ge4", "space_group": "Pnma", "property": "relaxed structure and formation energy", "method": {"name": "r²SCAN", "program": "dft", "known_error": "On alloys and other crystals with few anions or none in our tests, it missed measured formation enthalpies by 0.05 eV per atom and volumes by 1.5% on average. Its competing phases and elements may have used any of our builds. Put on one zero, their energies agreed within 0.13 meV per atom in nine of ten, but about one magnetic run in fifty ended in another state."}, "notes": ["A learned potential took the relaxation's first steps, and DFT finished it. No distortion of lower symmetry was looked for, except any that an order of spins or orbitals brings, so the crystal may be unstable against one.", "The values with spin–orbit coupling rest on a further run, with no atom moved. All the others leave it out.", "The hull is built from a list of measured and predicted phases of these elements, in the same method. Most of those were relaxed by a learned potential and then loosely by DFT, which in a few left the potential's cell as it was.", "In our tests the cohesive energies of 22 transition metals missed by 0.4 eV per atom on average, and a compound carries its elements' errors in proportion.", "The states at the Fermi level are averaged over about 0.1 eV.", "A label such as Ir1 counts that element's sites, in the structure's order.", "The formation energy is relative to double hcp La, fcc Ir and diamond Ge.", "Our list of phases has no other structure of this formula, so none was compared."], "structure": {"cell": {"a": 17.536, "b": 4.286, "c": 6.719}, "sites": [["La", "4c", 0.1416, 0.25, 0.0066], ["Ir", "4c", 0.2095, 0.25, 0.4927], ["Ir", "4c", 0.4682, 0.25, 0.2453], ["Ge", "4c", 0.0658, 0.25, 0.5315], ["Ge", "4c", 0.3048, 0.25, 0.7882], ["Ge", "4c", 0.3189, 0.25, 0.1971], ["Ge", "4c", 0.4689, 0.25, 0.6372]], "relaxed_in": "r²SCAN", "before_relaxation": {"source": "a calculated one from the Alexandria database", "space_group": "Pnma", "cell": {"a": 17.611, "b": 4.332, "c": 6.74}, "sites": [["La", "4c", 0.1414, 0.25, 0.0058], ["Ir", "4c", 0.21, 0.25, 0.4906], ["Ir", "4c", 0.4678, 0.25, 0.2458], ["Ge", "4c", 0.0663, 0.25, 0.5306], ["Ge", "4c", 0.3062, 0.25, 0.7873], ["Ge", "4c", 0.3178, 0.25, 0.1985], ["Ge", "4c", 0.4683, 0.25, 0.6393]]}}, "values": {"formation_energy_eV_per_atom": -0.622, "energy_above_hull_meV_per_atom": 41, "cohesive_energy_eV_per_atom": 5.44, "band_gap_eV": 0.0, "states_at_fermi_level_per_eV_per_atom": 0.27, "unenhanced_sommerfeld_coefficient_mJ_per_K2_per_mol_of_atoms": 0.64, "density_g_per_cm3": 10.7, "volume_Å3_per_atom": 18.04, "magnetic_order": "none", "formation_energy_with_spin_orbit_eV_per_atom": -0.615, "band_gap_with_spin_orbit_eV": 0.0, "states_at_fermi_level_with_spin_orbit_per_eV_per_atom": 0.26, "dimensions_of_bonding": 3, "is_polar": false, "nearest_neighbours_Å": {"Ir–Ge": 2.53, "La–Ge": 3.01}, "neighbours": {"La": "10 Ge at 3.01 to 3.46 Å and 6 Ir at 3.37 to 3.48 Å [1 more Ge at 3.77 Å]", "Ir1 and Ir2": "7 Ge at 2.53 to 2.76 Å and 3 La at 3.37 to 3.48 Å", "Ge1": "4 Ir (2 at 2.53 and 2 at 2.65 Å), 1 Ge at 2.80 Å and 1 La at 3.46 Å [4 more Ge at 3.15 to 3.18 Å]", "Ge2 and Ge4": "3 Ir at 2.54 to 2.63 Å, 4 Ge at 2.76 to 3.11 Å and 3 La at 3.01 to 3.21 Å", "Ge3": "4 Ir (2 at 2.59, 1 at 2.64 and 1 at 2.76 Å), 5 Ge (1 at 2.76, 2 at 3.11 and 2 at 3.15 Å) and 3 La (2 at 3.07 and 1 at 3.36 Å)"}, "lowest_mixture_of_other_formulas": [{"formula": "LaIrGe3", "space_group": "I4mm", "share_of_atoms": 0.556, "formation_energy_eV_per_atom": -0.774, "structure_is_from": "the Materials Project"}, {"formula": "Ir4Ge5", "space_group": "P-4c2", "share_of_atoms": 0.286, "formation_energy_eV_per_atom": -0.355, "structure_is_from": "the Materials Project"}, {"formula": "La2Ir3Ge5", "space_group": "Ibam", "share_of_atoms": 0.159, "formation_energy_eV_per_atom": -0.833, "structure_is_from": "the Materials Project"}], "energy_above_that_mixture_meV_per_atom": 41}, "notes_on_the_results": {"notes": ["No lower state came from starting with parallel spins."]}, "run_times": {"relaxation_and_ground_state": ["The learned potential PET-MAD, first guess at the structure, which DFT may not use (28 atoms): 15 s on 4 vCPUs (AMD EPYC).", "r²SCAN single point, 2 runs (28 atoms): 52 s (60 k-points, light settings) and 84 s (24 k-points, spin-polarised) on 4 vCPUs (Intel Xeon).", "r²SCAN single point, 3 runs (28 atoms): from 18 s (160 k-points) to 37 s (60 k-points, spin-polarised, light settings) on 16 vCPUs, summing to 91 s.", "r²SCAN relaxation, 2 runs (28 atoms): 45 s (84 k-points, 6 steps) and 73 s (160 k-points, 5 steps) on 16 vCPUs (Intel Xeon).", "r²SCAN single point with band energies (28 atoms, 100 k-points, bands at 120 k-points): 60 s on 16 vCPUs (Intel Xeon).", "r²SCAN single point with density of states (28 atoms, 64 k-points, 512-point k-mesh for the density of states): 53 s on 16 vCPUs (Intel Xeon).", "r²SCAN+SOC single point with density of states (28 atoms, 64 k-points, 512-point k-mesh for the density of states): 4.5 min on 16 vCPUs (Intel Xeon).", "Together these used 2.8 vCPU-hours."]}}